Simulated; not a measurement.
{"formula": "InAsSe3S", "space_group": "P1", "property": "orbital make-up of the electronic states", "method": {"name": "r²SCAN+rVV10, with Löwdin's projections of the states", "program": "our DFT code", "known_error": "In our tests on 61 crystals, our DFT code and VASP agreed within 0.05 eV on a centre and 1 point on a share nine times in ten, but another choice of orbitals often changes a share by 10 to 60% of itself, and typically moves a centre by 0.1 eV, or by 0.3 for an early metal's d and 0.7 for a metal's p."}, "notes": ["Our DFT code projects the states on free atoms' orbitals, made orthogonal by Löwdin's method, and our own script averages over energy, so counts and shares are approximate.", "A shell's centre is the mean energy of the middle 80% of its filled states, over all its element's atoms, and its marks are the means around their 10% and 90% points. Its count includes its share of the bonds, so a formally empty shell has one too.", "Energies are from the valence-band top, and states are counted down to −17 eV. A shell may have gaps between its marks, so its centre is a mean and needn't be a level. Weight in a distant band can pull a mark far out, and the centre too.", "The shares of the highest filled and the lowest empty state are means over any states that are degenerate with them. Those within 0.3 eV can differ, since a flatter band nearby can outweigh that state.", "The rest of the states lies in shells that aren't named, such as most elements' outer s, or in no orbital, as between the atoms.", "These states are calculated without spin–orbit coupling, which would split In 5p and Se 4p.", "The remaining notes are on the crystal's structure and ground state.", "The gap in r²SCAN+rVV10 is typically 20 to 30% too narrow, by our tests."], "structure": {"cell": {"a": 5.827, "b": 5.88, "c": 6.371, "alpha": 117.74, "beta": 116.73, "gamma": 89.52}, "sites": [["In", "1a", 0, 0, 0], ["As", "1a", 0.757, 0.2529, 0.4951], ["Se", "1a", 0.1447, 0.1709, 0.7561], ["Se", "1a", 0.4249, 0.8593, 0.2346], ["Se", "1a", 0.6156, 0.5863, 0.7544], ["S", "1a", 0.8446, 0.373, 0.2566]], "relaxed_in": "r²SCAN+rVV10", "starting_structure": "a calculated one from the Open Quantum Materials Database"}, "values": {"filled_shells": {"In 5s": {"electrons_per_atom": 1.0, "centre_eV": -5.99, "lower_mark_eV": -12.4, "upper_mark_eV": -3.3}, "In 5p": {"electrons_per_atom": 1.6, "centre_eV": null, "lower_mark_eV": null, "upper_mark_eV": -1.4}, "As 4s": {"electrons_per_atom": 1.5, "centre_eV": -12.44, "lower_mark_eV": -15.4, "upper_mark_eV": -8.6}, "As 4p": {"electrons_per_atom": 2.9, "centre_eV": null, "lower_mark_eV": null, "upper_mark_eV": -3.1}, "Se 4p": {"electrons_per_atom": 4.4, "centre_eV": -2.11, "lower_mark_eV": -5.4, "upper_mark_eV": -0.4}, "S 3p": {"electrons_per_atom": 4.5, "centre_eV": -2.48, "lower_mark_eV": -5.8, "upper_mark_eV": -0.6}}, "shares_within_0.3_eV_of_the_valence_band_top_percent": {"Se 4p": 83, "S 3p": 12, "As 4p": 1, "In 5p": 1, "the rest": 3}, "shares_within_0.3_eV_of_the_conduction_band_bottom_percent": {"Se 4p": 51, "As 4s": 24, "S 3p": 13, "In 5p": 7, "As 4p": 1, "the rest": 4}, "shares_of_the_highest_filled_state_percent": {"Se 4p": 89, "S 3p": 7, "As 4p": 1, "the rest": 2}, "shares_of_the_lowest_empty_state_percent": {"Se 4p": 49, "As 4s": 25, "S 3p": 13, "In 5p": 9, "the rest": 4}}, "ground_state": {"method": "r²SCAN+rVV10", "program": "our DFT code", "energy_above_hull_meV_per_atom": 96, "magnetic_order": "none"}, "notes_on_the_results": {"notes": ["Part of In 5p lies far down, among the s bands, which pull its lower mark down to −13.6 eV, and can pull its centre too, which comes out at −5.25 eV, so neither is given as a value.", "Part of As 4p lies far down, among the s bands, which pull its lower mark down to −12.7 eV, and can pull its centre too, which comes out at −6.03 eV, so neither is given as a value."]}, "run_times": {"this_property": ["Our DFT code, r²SCAN+rVV10 single point with density of states (6 atoms, 5×5×5 k-mesh, 1,452-point k-mesh for the density of states): 46 s on 16 vCPUs (AMD EPYC)."]}}